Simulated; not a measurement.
{"formula": "Sr2Pd2Al", "space_group": "Fdd2", "property": "barrier to an atom's migration", "of": {"atom": "Sr", "mechanism": "vacancy", "path": "the easiest"}, "method": {"name": "r²SCAN in a supercell, on paths from nudged elastic bands in the learned potential PET-MAD", "program": "The DFT code, with UPET 0.3.1 and ASE 3.30 for the paths", "known_error": "For vacancies in eight pure metals in our tests, plain r²SCAN missed measured barriers by 0.12 eV on average."}, "notes": ["The barrier is the least energy, above the lowest form of one isolated vacancy, at which the hops that were found join into an endless path. The energy to make the vacancy, its binding to other defects, and zero-point motion are left out.", "The supercell has 50 atoms and repeats every 9.4 Å, with the crystal's lattice held. The vacancy is neutral, since the crystal is a metal.", "The potential's own figures and the size corrections come from structures that the learned potential PET-MAD relaxed and DFT didn't. The potential was trained on r²SCAN.", "Each energy has its own size correction, for the strain between the defect and its periodic copies, which the potential finds in a cell of 300 atoms.", "The search follows a limited number of forms and hops, and can miss a lower path.", "Fixed settings of the search for hops, unless a run says otherwise: BFGS relaxes the defect's forms to 0.015 eV/Å or for 150 steps, whichever comes first. Each hop is first relaxed halfway along, in up to 5 of the roomiest ways past the atoms in between. Only hops that may bear on a barrier, and a few more, get a band, by one of those ways. Another way gets one only if its middle lies below that band's top, so a lower way can be missed. A band starts with 5 to 9 images between its ends, and has springs of 1 eV/Å² and the improved tangent. FIRE moves it to 0.3 eV/Å or for 25 steps, and then, with its top image climbing and looser limits for the others, to 0.04 eV/Å or for 80 steps. A band that passes a resting place is split there. A top image that hasn't settled is then moved on its own, by BFGS. A hop is given up if its ends relax to other places, if over 0.12 eV/Å is left on its top image, or if an atom jumps over 2.2 Å between images. In a larger cell BFGS relaxes each form and saddle to 0.01 eV/Å or for 110 steps, with a saddle kept from moving along its unstable mode, or along its band if none is found. It counts as lost there if its fastest atom's distance to one of its 4 nearest neighbours changes by over 0.3 Å. Any band still running 120 minutes into the search is stopped, and so is any relaxation at 180 minutes.", "Fixed settings of the denser bands in PET-MAD: up to 12 hops that still have no saddle, and may decide the easiest path or the barrier that was asked for, get such bands from two starts, and keep the lower. Those have 7 to 35 images between their ends, whatever number the run has set, and springs of 5 eV/Å². FIRE moves them whole for up to 250 steps, and only then do their top images climb, by BFGS. They are given up 220 minutes into the search, and in this potential the search's other two limits on time are 180 minutes longer than usual.", "Fixed settings of DFT's correction of a hop: it takes up to 10 quasi-Newton steps, which start from the potential's force constants and move no atom over 0.2 Å. They end once the next is predicted to change the energy by under 0.02 eV, or 0.06 after the last that is allowed, and that change is added. A saddle whose first forces reach 0.15 eV/Å (rms) is also tested by a step off it, if any step is left."], "caution": "Some of these results are doubtful; see the notes after them.", "structure": {"cell": {"a": 10.397, "b": 15.699, "c": 6.044}, "sites": [["Sr", "16b", 0.082, 0.2008, 0], ["Pd", "16b", 0.0899, 0.1284, 0.4914], ["Al", "8a", 0, 0, 0.2781]], "relaxed_in": "r²SCAN", "starting_structure": "a measured one from the Crystallography Open Database"}, "values": {"barrier_eV": 0.48, "path_crosses_the_crystal": "along c", "hops_calculated_in_DFT": [{"between": "two Sr sites", "length_Å": 3.8, "saddle_above_the_lowest_form_eV": 0.48}, {"between": "two Sr sites", "length_Å": 3.83, "saddle_above_the_lowest_form_eV": 0.51}], "neighbours_of_the_moving_atom": {"at_the_limiting_saddle": "3 Pd at 2.89 to 3.00 Å and 3 Al at 3.23 to 3.68 Å", "nearest_other_atom_there": "Sr at 3.66 Å", "nearest_Pd_there_had_they_not_moved": "2.42 to 2.80 Å", "nearest_Pd_when_it_is_on_its_lattice_site": "6 at 3.16 to 3.34 Å"}, "size_correction_in_the_barrier_eV": 0.12, "by_the_learned_potential_alone": {"barrier_eV": 0.6, "energies_along_the_limiting_hop_without_size_correction_eV": [0.0, 0.08, 0.24, 0.39, 0.47, 0.37, 0.24, 0.1, 0.0], "limiting_hop_bows_by_Å": 0.2}}, "ground_state": {"method": "r²SCAN", "program": "dft", "energy_above_hull_meV_per_atom": 0, "magnetic_order": "none"}, "notes_on_the_results": {"notes": ["For the vacancy, DFT's energy is that of a structure which the potential relaxed and DFT didn't, since DFT's forces on it were already small. Only hops between Sr's own sites were tried, though in an alloy a path through another element's may be lower.", "On the potential's vacancy and saddle, r²SCAN found forces of 0.06 eV/Å (rms). Relaxing the saddle in r²SCAN moved atoms by up to 0.07 Å. That took 1 step for the saddle.", "Of 4 candidate hops, the potential has a finished band for 3. With no correction for the cell's size, it has the limiting hop's top at 0.47 eV. The lowest hop that this calculation left to the potential is one of 3.82 Å in the ab plane, with its top at 0.71 eV. Those with no finished band include one of 4.30 Å, whose roughly relaxed middle lies at 1.37 eV.", "Joining hops into one network in all three directions takes 0.51 eV, by a calculation that rests partly on structures which only the potential relaxed.", "In the supercell the potential has 0.47 eV for the saddle that limits its own easiest path, and on the same structures, with no atom moved, a second potential, PET-OMat, has 0.54 eV."]}, "run_times": {"this_property": ["The learned potential PET-MAD, relaxations and nudged elastic bands for a vacancy's hops, then single points of the smaller cell in PET-OMat (49 atoms, at least 3 paths, minima and saddles relaxed again with 299 atoms): 2.4 min on 16 vCPUs (AMD EPYC).", "The learned potential PET-MAD, finite-difference Hessian to precondition DFT's steps, 3 runs (49 atoms): 40 to 43 s each on 4 vCPUs (AMD EPYC), summing to 2.1 min.", "r²SCAN single point, 5 runs (49 atoms, 48 k-points): 89 s to 1.7 min each on 16 vCPUs (AMD EPYC), summing to 7.9 min.", "Together these used 2.9 vCPU-hours."]}}